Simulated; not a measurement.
{"formula": "C12H20", "space_group": "P-1", "property": "electronic permittivity and Born charges", "method": {"name": "HSE06 perturbation theory, with the ions held, on the structure from r²SCAN+rVV10", "program": "dft", "known_error": "In our tests of HSE06 on 19 crystals without moments, the electronic permittivity was typically 2% from the measured one, and at worst 35% too low, but no tested crystal was molecular or hydrogen-bonded."}, "notes": ["The indices and the reflectance, at normal incidence, hold well below the gap and above the vibrations, and the polarisability is by Clausius and Mossotti's relation. A single permittivity is a mean over directions, and the single index and the reflectance follow from the mean electronic permittivity. The principal indices are listed lowest first, and the birefringence is their spread.", "Tensors have x along a and y in the plane of a and b, and a Born tensor is that of the atom at its site's listed position, with a row for each direction of the field. An element's sites are numbered in the structure's order.", "The structure's stability wasn't tested in HSE06.", "The remaining notes are on the crystal's structure and ground state.", "In a crystal of molecules, the gap in r²SCAN+rVV10 was typically 35 to 45% narrower than by G₀W₀ in our tests."], "values": {"electronic_permittivity": 2.67, "refractive_index": 1.63, "principal_refractive_indices": [1.576, 1.605, 1.717], "birefringence": 0.141, "reflectance_below_the_gap": 0.058, "electronic_polarisability_Å3_per_formula_unit": 19.5, "electronic_permittivity_tensor": [[2.6, -0.04, 0.19], [-0.04, 2.58, -0.03], [0.19, -0.03, 2.83]], "born_charges_e": [{"site": "C1", "mean": 0.05, "tensor": [[0.11, 0.04, -0.14], [-0.01, -0.01, -0.04], [-0.15, 0.03, 0.04]]}, {"site": "C2", "mean": -0.03, "tensor": [[-0.35, -0.04, 0.17], [-0.03, 0.09, -0.01], [0.1, 0, 0.18]]}, {"site": "C3", "mean": 0.07, "tensor": [[0.13, 0.01, -0.15], [0.06, 0.02, 0.02], [-0.14, -0.07, 0.04]]}, {"site": "C4", "mean": 0.11, "tensor": [[0.15, -0.01, -0.02], [0.02, 0.09, 0.04], [0.07, -0.01, 0.1]]}, {"site": "C5", "mean": 0.09, "tensor": [[0.1, -0.01, -0.01], [0.02, 0.01, -0.01], [-0.11, -0.04, 0.18]]}, {"site": "C6", "mean": 0.1, "tensor": [[0.15, 0.04, -0.02], [-0.03, 0.05, -0.03], [0.05, 0.07, 0.1]]}, {"site": "H1", "mean": -0.06, "tensor": [[-0.04, 0.03, 0.13], [-0.05, 0.03, 0.11], [0.11, 0.11, -0.16]]}, {"site": "H2", "mean": -0.01, "tensor": [[0.06, 0.05, -0.05], [0.06, -0.12, 0.11], [-0.04, 0.05, 0.04]]}, {"site": "H3", "mean": -0.04, "tensor": [[-0.03, -0.07, 0.11], [0.01, 0.06, -0.01], [0.14, 0, -0.15]]}, {"site": "H4", "mean": -0.02, "tensor": [[0.04, -0.04, -0.06], [-0.03, -0.07, -0.17], [-0.05, -0.09, -0.02]]}, {"site": "H5", "mean": -0.07, "tensor": [[0.03, -0.04, -0.09], [-0.01, -0.14, -0.19], [-0.12, -0.19, -0.08]]}, {"site": "H6", "mean": -0.05, "tensor": [[-0.04, -0.04, 0.1], [-0.06, 0.03, 0.03], [0.24, 0.06, -0.14]]}, {"site": "H7", "mean": -0.04, "tensor": [[-0.06, -0.02, 0.11], [-0.05, 0.05, 0.1], [0.06, 0.04, -0.1]]}, {"site": "H8", "mean": -0.03, "tensor": [[-0.06, -0.02, 0.11], [0.02, 0.07, -0.04], [0.08, -0.01, -0.11]]}, {"site": "H9", "mean": -0.05, "tensor": [[-0.22, 0.03, -0.15], [0.05, 0.04, -0.02], [-0.19, -0.01, 0.04]]}, {"site": "H10", "mean": -0.04, "tensor": [[0.03, 0.07, -0.04], [0.05, -0.18, 0.11], [-0.06, 0.08, 0.03]]}]}, "structure": {"cell": {"a": 5.114, "b": 6.048, "c": 8.229, "alpha": 71.07, "beta": 76, "gamma": 74.88}, "sites": [["C", "2i", 0.0059, 0.416, 0.2872], ["C", "2i", 0.0316, 0.4493, 0.5807], ["C", "2i", 0.1486, 0.1876, 0.6514], ["C", "2i", 0.2583, 0.5427, 0.7848], ["C", "2i", 0.3673, 0.2779, 0.8599], ["C", "2i", 0.4134, 0.147, 0.7224], ["H", "2i", -0.0037, 0.1087, 0.76], ["H", "2i", 0.0794, 0.2255, 0.3393], ["H", "2i", 0.165, 0.4791, 0.1771], ["H", "2i", 0.1866, 0.0896, 0.5551], ["H", "2i", 0.2184, 0.6383, 0.8835], ["H", "2i", 0.2182, 0.2036, 0.9725], ["H", "2i", 0.4156, 0.6182, 0.6796], ["H", "2i", 0.426, 0.7875, 0.3849], ["H", "2i", 0.4421, 0.7502, 0.0912], ["H", "2i", 0.4864, 0.9559, 0.7763]], "relaxed_in": "r²SCAN+rVV10", "starting_structure": "a measured one from the Crystallography Open Database"}, "ground_state": {"method": "r²SCAN+rVV10", "program": "dft", "energy_above_hull_meV_per_atom": 68, "magnetic_order": "none"}, "notes_on_the_results": {"notes": ["The remaining notes are on the crystal's structure and ground state.", "Its volume ends 6% smaller than in the measured structure from which it began. The calculation leaves out thermal and zero-point expansion."]}, "run_times": {"this_property": ["HSE06 single point (32 atoms, 12 k-points): 9 s on 16 vCPUs (Intel Xeon).", "HSE06 DFPT permittivity and Born charges with their ground state (32 atoms, 12 k-points, further k-points of its own for the field's response): 48 s on 16 vCPUs (Intel Xeon).", "Together these used 15 vCPU-minutes."]}}